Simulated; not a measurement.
{"formula": "Ti3CrIr2", "space_group": "Cmmm", "property": "relaxed structure and formation energy", "method": {"name": "r²SCAN", "program": "dft", "known_error": "On alloys and other crystals with few anions or none in our tests, it missed measured formation enthalpies by 0.05 eV per atom and volumes by 1.5% on average. Its competing phases and elements may have used one too. Put on one zero, their energies agreed within 0.13 meV per atom in nine of ten, but about one magnetic run in fifty ended in another state."}, "notes": ["A learned potential took the relaxation's first steps, and DFT finished it. No distortion of lower symmetry was looked for, except any that an order of spins or orbitals brings, so the crystal may be unstable against one.", "The values with spin–orbit coupling rest on a further run, with no atom moved. All the others leave it out.", "The hull is built from a list of measured and predicted phases of these elements, in the same method. Most of those were relaxed by a learned potential and then loosely by DFT, which in a few left the potential's cell as it was.", "In our tests the cohesive energies of 22 transition metals missed by 0.4 eV per atom on average, and a compound carries its elements' errors in proportion.", "The states at the Fermi level are averaged over about 0.1 eV.", "A label such as Ti1 counts that element's sites, in the structure's order.", "The formation energy is relative to ω-Ti (lower in r²SCAN than its usual form), antiferromagnetic bcc Cr and fcc Ir.", "Our list of phases has no other structure of this formula, so none was compared.", "r²SCAN puts the magnetic metals Cr, Fe and Co too low in energy beside many of their compounds, so one that has been made can seem unstable, most of all where that element is among its competing phases. In our tests, the formation energies of CoSb, Co₂P, Zr₂Co, HfCo₂, FeGe, FeSi and Cr₃Si lay about 0.1 to 0.2 eV per atom above measured ones, but those of Pt's alloys with Cr or Fe (CrPt₃, FePt, FePt₃ and Fe₃Pt) lay about as far below."], "values": {"formation_energy_eV_per_atom": -0.731, "energy_above_hull_meV_per_atom": 0, "cohesive_energy_eV_per_atom": 6.03, "band_gap_eV": 0.0, "states_at_fermi_level_per_eV_per_atom": 0.25, "unenhanced_sommerfeld_coefficient_mJ_per_K2_per_mol_of_atoms": 0.59, "density_g_per_cm3": 11.19, "volume_Å3_per_atom": 14.35, "magnetic_order": "none", "formation_energy_with_spin_orbit_eV_per_atom": -0.729, "band_gap_with_spin_orbit_eV": 0.0, "states_at_fermi_level_with_spin_orbit_per_eV_per_atom": 0.25, "dimensions_of_bonding": 3, "is_polar": false, "nearest_neighbours_Å": {"Ti–Cr": 2.55, "Ti–Ir": 2.65}, "neighbours": {"Ti1": "4 Ir at 2.65 Å, 4 Cr at 2.66 Å and 6 Ti (4 at 3.00 and 2 at 3.04 Å)", "Ti2": "2 Cr at 2.55 Å, 6 Ir (4 at 2.67 and 2 at 2.72 Å) and 6 Ti (2 at 3.00, 2 at 3.04 and 2 at 3.23 Å)", "Cr": "8 Ti (4 at 2.55 and 4 at 2.66 Å), 2 Cr at 3.04 Å and 4 Ir at 3.08 Å", "Ir": "8 Ti (2 at 2.65, 4 at 2.67 and 2 at 2.72 Å), 4 Ir (2 at 3.04 and 2 at 3.06 Å) and 2 Cr at 3.08 Å"}, "lowest_mixture_of_other_formulas": [{"formula": "Ti2Ir", "space_group": "I4/mmm", "share_of_atoms": 0.5, "formation_energy_eV_per_atom": -0.781, "structure_is_by_analogy": true}, {"formula": "TiIr", "space_group": "Cmmm", "share_of_atoms": 0.333, "formation_energy_eV_per_atom": -0.957, "structure_is_from": "OQMD"}, {"formula": "Cr", "share_of_atoms": 0.167}], "energy_above_that_mixture_meV_per_atom": -22}, "structure": {"cell": {"a": 4.371, "b": 12.94, "c": 3.044}, "sites": [["Ti", "2a", 0, 0, 0], ["Ti", "4i", 0, 0.3417, 0], ["Cr", "2c", 0.5, 0, 0.5], ["Ir", "4j", 0, 0.1674, 0.5]], "relaxed_in": "r²SCAN", "before_relaxation": {"source": "a guess, made by putting other elements into another crystal's structure, and relaxing or resizing it with learned potentials", "space_group": "Cmmm", "cell": {"a": 4.357, "b": 12.94, "c": 3.061}, "sites": [["Ti", "2a", 0, 0, 0], ["Ti", "4i", 0, 0.3416, 0], ["Cr", "2c", 0.5, 0, 0.5], ["Ir", "4j", 0, 0.168, 0.5]]}}, "notes_on_the_results": {"notes": ["The relaxed crystal is itself among the listed phases, one built by analogy with a form of Ti₃CrCo₂.", "No lower state came from starting with parallel or opposed spins.", "Its electrons could fill whole bands, but these overlap the next by at least 0.80 eV."]}, "run_times": {"relaxation_and_ground_state": ["The learned potential PET-OMat, first guess at the structure, which DFT may not use (6 atoms): 10 s on 4 vCPUs (Intel Xeon).", "r²SCAN single point, 14 runs: from 9 s (6 atoms, 486 k-points, light settings) to 28 s (12 atoms, 243 k-points, spin-polarised, light settings) on 4 vCPUs (AMD EPYC), summing to 4.0 min.", "r²SCAN single point, 6 runs (spin-polarised, light settings): from 17 s (12 atoms, 216 k-points) to 37 s (24 atoms, 192 k-points) on 16 vCPUs (AMD EPYC), summing to 2.6 min.", "r²SCAN relaxation (6 atoms, 432 k-points, 4 steps): 19 s on 4 vCPUs (AMD EPYC).", "r²SCAN relaxation, 5 runs: from 16 s (6 atoms, 384 k-points, spin-polarised, 8 steps) to 66 s (12 atoms, 192 k-points, spin-polarised, 8 steps) on 16 vCPUs (AMD EPYC), summing to 2.6 min.", "r²SCAN single point, 2 runs (12 atoms, spin-polarised, light settings): 30 s (240 k-points) and 34 s (216 k-points) on 16 vCPUs (AMD EPYC).", "r²SCAN single point (6 atoms, 432 k-points, spin-polarised, light settings): 40 s on 4 vCPUs (AMD EPYC).", "r²SCAN single point with band energies (6 atoms, 486 k-points, bands at 406 k-points): 8 s on 16 vCPUs (AMD EPYC).", "r²SCAN single point with density of states (6 atoms, 256 k-points, 2,048-point k-mesh for the density of states): 18 s on 4 vCPUs (AMD EPYC).", "r²SCAN+SOC single point with density of states (6 atoms, 256 k-points, 2,048-point k-mesh for the density of states): 30 s on 16 vCPUs (AMD EPYC).", "Together these used 2.2 vCPU-hours."]}}